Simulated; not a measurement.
{"subject": "A step of wet etching: the Si–O bond of Si(OSi(OH)₃)(OH)₂–OSi(OH)₃, attacked in water by H₃O⁺ (hydrolysis), with 3 further water molecules", "context": "The cluster is a free molecule that stands for one site of SiO₂, with no lattice to hold it. The etchant is met in acid baths. Clusters and etchants are crossed systematically, so this needn't be a workable etch, and one step's rate isn't a film's etch rate.", "cluster_smiles": "O[Si](O)(O)O[Si:1](O)(O)[O:2][Si](O)(O)O", "etchant_smiles": "[OH3+:3]", "numbered_atoms": "1 is the centre, 2 leaves it, and 3 or an atom like it attacks. Protons on N, O, S and halogens are free to move, so the names are of the starting forms.", "total_charge": 1, "method": {"search": "A learned potential (OrbMol-v2), with a correction for the solvent that we fitted to DFT, searched at random for the complexes, intermediates and saddles, with protons passing directly or by way of the other molecules. It kept only paths on which the named etchant breaks the named bond, though a water may bind the centre too, and which leave the cluster's other bonds whole. So an attack by another of the molecules, on another bond or on a capping group may be faster. Most of that search ran on a quicker network that we taught to copy the potential, which then refined the lowest. All structures are closed shells, so no path by way of radicals, or of the solid's own electrons and holes, was searched.", "structures_and_vibrations": "B3LYP-D4 in PySCF, in a C-PCM continuum of water with SMD's radii (but at least 2 Å for metals), then converged the lowest candidates, followed each saddle downhill to both its ends by relaxations in short steps, and gave the vibrations, by differences of its forces. Its basis is def2-SVP on H to F, and def2-TZVP on heavier atoms without the main groups' f functions, with diffuse functions on N, chalcogens and halogens. Every structure, vibration and energy here is from DFT or beyond. ", "energies": "Final energies are single points by PySCF, in the def2-TZVPD basis with density fitting, in SMD's continuum of water at 25 °C, with SMD18's radii for Br and I and at least 2 Å for each metal. Elements past Kr have def2's scalar-relativistic core potentials, and there is no other relativity, no spin–orbit coupling and no counterpoise correction. The second continuum is C-PCM, with 1.2 times the van der Waals radii (1.32 Å for H, and at least 2.4 Å for metals) and no surface tensions. The values in a vacuum are on the same structures. There most ions with two or more negative charges don't bind their last electrons, which only the basis holds in. CCSD(T) is a composite estimate of its basis limit in a vacuum, with ωB97M-V's solvation energy added: Hartree–Fock in quadruple zeta, MP2's correlation extrapolated from triple and quadruple zeta (both by PySCF), and Psi4's DLPNO-CCSD(T) less its local MP2 in triple zeta, with its normal cut-offs, but for a tight one on pairs and looser ones on triples. The bases are jun-cc-pV(n+d)Z for H, B to F and Al to Cl, cc-pwCVnZ for the d block, and aug-cc-pwCVnZ less its highest diffuse shell for the heavier p block, with core potentials from Cu on. The d block's outer cores and the heavier p block's d shells are correlated, and other cores are frozen. On 14 small reactions of ours, the local approximation was 0.014 eV (0.6% of their mean size) from canonical CCSD(T) on average, and at most 0.04 eV (3%), and bound every complex a little too weakly.", "charges_and_bond_orders": "Charges, Wiberg's bond orders (both in intrinsic atomic orbitals) and frontier levels are ωB97M-V's in SMD. Atoms are numbered by their lines in that point's own structure, and angles are in degrees.", "free_energies": "A free energy adds to each method's energy the zero-point and thermal terms of a rigid rotor and harmonic oscillator, with Grimme's free-rotor entropy for soft modes, at 1 mol/L. Each state is the lowest arrangement that was found for it, with no symmetry number or entropy of conformers, so values are for one bond. Changes of conformer and of hydrogen bonds, the moves of protons away from an intermediate's centre or within the reactants' and products' complexes, and a metal's uptake of water are all taken to be fast.", "barriers_and_rates": "The barrier is the largest rise in free energy along the path, from the separate reactants, their complex, or any intermediate that is reached before that rise's top. B3LYP-D4, with estimated thermal terms, judges which minima off the path are so reached. But where such a minimum seemed deep enough to raise the barrier, and its way in lay within about 30 kJ/mol of that top, ωB97M-V at 25 °C settles it for all methods. Every method's barrier is along the path that is lowest by ωB97M-V, which needn't be its own lowest. Rates are Eyring's, with no tunnelling or recrossing. The continuum is that of pure water at 25 °C at every temperature, which is a rough stand-in for a hot or concentrated bath, and its own entropy is counted in the energy. Bringing molecules together costs a gas's entropy here, so a barrier from the separate reactants probably grows too fast with temperature, by roughly 15 kJ/mol in 100 K, and these rates give no reliable activation energy."}, "known_errors": "These calculations missed their check against measurements, in every method. On 31 measured rates of molecules in water, ωB97M-V's barriers are 13 kJ/mol (17%) off on average, which is over a hundredfold in rate. It orders 49 of 53 clearly different pairs of molecules' rates rightly, but its differences are about as far off as the measured ones are large. Against 19 etch rates of Si, Ge and their compounds, each taken as one site's barrier, it's 27 kJ/mol (30%) off, and orders only 16 of 21 clear pairs rightly, so it doesn't predict selectivities. Its 22 activation energies are 30 kJ/mol (51%) too low on average. No molecule tested an oxidation, fluoride's attack on Si, or any bond of Si or Ge but Si–O, and nothing tested HfO₂, ZrO₂, a low-k film or any III–V compound but AlN. For Si–O bonds, ωB97M-V's barriers are 13 kJ/mol (19%) too high on average for four methylsiloxanes with H₃O⁺ and OH⁻, but 30 (30%) too low against six etch rates of silica. H₃O⁺ has to stay beside the bond, and one of its own few waters attacks, so its barrier is probably higher than in a bath. Water's own path also runs in such a bath, so a barrier above water's doesn't mean that this etchant slows the step. In our own tests, three new searches in place of the one, with an earlier and less thorough way of following them up, moved 102 barriers by 4 kJ/mol (6%) on average, 13 of them by over 10, and by at most 26. Converging and vibrating the structures again in a triple-zeta basis on every atom moved 21 smaller cases' barriers by 1.2 kJ/mol (1.4%) on average, and by at most 4. The forces leave out the grid's response. Adding it, on a finer grid, moved 34 structures' free energies by 0.3 kJ/mol on average (0.4% of a typical barrier), and by at most 3.", "separate_reactants": {"about": "The zero of every level is the cluster alone at 1 mol/L, and the etchant together with its waters at 1 mol/L, each in the continuum.", "cluster": {"centre": "Si6", "centre's_charge": 1.98, "centre's_neighbours": [{"atoms": "Si6–O9", "group": "O(Si), which leaves", "length_ang": 1.627, "bond_order": 0.71, "charge": -1.02, "hydrogen_bonds_accepted": 0}, {"atoms": "Si6–O5", "group": "O(Si)", "length_ang": 1.629, "bond_order": 0.7, "charge": -1.02, "hydrogen_bonds_accepted": 0, "angle_from_the_leaving_atom": 108}, {"atoms": "Si6–O7", "group": "OH", "length_ang": 1.628, "bond_order": 0.77, "charge": -0.91, "hydrogen_bonds_accepted": 0, "angle_from_the_leaving_atom": 112}, {"atoms": "Si6–O8", "group": "OH", "length_ang": 1.626, "bond_order": 0.77, "charge": -0.91, "hydrogen_bonds_accepted": 0, "angle_from_the_leaving_atom": 106}], "highest_filled_eV": -11.515, "lowest_empty_eV": 0.442}, "etchant_with_its_waters": {"molecules": "H₃O⁺ + 3 H₂O", "highest_filled_eV": -12.24, "imaginary_modes_counted_as_real_per_cm": ["30i"]}}, "mechanism": "associative: the centre takes a new group, and the bond breaks afterwards", "lowest_path_found": [{"point": "the reactants' complex", "molecules": "Si₃H₈O₁₀ + H₃O⁺ + 3 H₂O", "energy_without_thermal_terms_by_ωB97M-V_kJ_per_mol": -59.9, "centre": "Si6", "centre's_charge": 1.97, "centre's_neighbours": [{"atoms": "Si6–O9", "group": "O(Si), which leaves", "length_ang": 1.627, "bond_order": 0.7, "charge": -1.02, "hydrogen_bonds_accepted": 0}, {"atoms": "Si6–O5", "group": "O(Si)", "length_ang": 1.629, "bond_order": 0.69, "charge": -1.02, "hydrogen_bonds_accepted": 0, "angle_from_the_leaving_atom": 109}, {"atoms": "Si6–O7", "group": "OH", "length_ang": 1.629, "bond_order": 0.76, "charge": -0.91, "hydrogen_bonds_accepted": 0, "angle_from_the_leaving_atom": 112}, {"atoms": "Si6–O8", "group": "OH", "length_ang": 1.621, "bond_order": 0.79, "charge": -0.93, "hydrogen_bonds_accepted": 0, "angle_from_the_leaving_atom": 110}]}, {"point": "saddle 1", "what": "Between the two ends of its descents, Si6–O17 forms.", "unstable_mode_per_cm": "122i", "that_mode_mostly_changes": ["Si6–O17"], "free_energy_at_25_C_kJ_per_mol": {"ωB97M-V": 74.5, "PBE0-D3(BJ)": 76.3, "r²SCAN-D4": 73.4, "LC-ωPBE-D3(BJ)": 80.6, "ωB97M-V in C-PCM": 76.3}, "energy_without_thermal_terms_by_ωB97M-V_kJ_per_mol": -2.7, "centre": "Si6", "centre's_charge": 1.91, "centre's_neighbours": [{"atoms": "Si6–O9", "group": "O(Si), which leaves", "length_ang": 1.703, "bond_order": 0.6, "charge": -1.01, "hydrogen_bonds_accepted": 1}, {"atoms": "Si6–O5", "group": "O(Si)", "length_ang": 1.635, "bond_order": 0.69, "charge": -1.01, "hydrogen_bonds_accepted": 0, "angle_from_the_leaving_atom": 100}, {"atoms": "Si6–O7", "group": "OH", "length_ang": 1.638, "bond_order": 0.76, "charge": -0.9, "hydrogen_bonds_accepted": 0, "angle_from_the_leaving_atom": 101}, {"atoms": "Si6–O8", "group": "OH", "length_ang": 1.64, "bond_order": 0.75, "charge": -0.89, "hydrogen_bonds_accepted": 0, "angle_from_the_leaving_atom": 97}, {"atoms": "Si6–O17", "group": "OH₂", "length_ang": 2.318, "bond_order": 0.2, "charge": -0.74, "hydrogen_bonds_accepted": 0, "angle_from_the_leaving_atom": 178}]}, {"point": "intermediate 1", "what": "an adduct", "molecules": "Si₃H₁₀O₁₁ + H₃O⁺ + 2 H₂O", "free_energy_at_25_C_kJ_per_mol": {"ωB97M-V": 72.3, "PBE0-D3(BJ)": 70.6, "r²SCAN-D4": 67.2, "LC-ωPBE-D3(BJ)": 74.7, "ωB97M-V in C-PCM": 71.8}, "energy_without_thermal_terms_by_ωB97M-V_kJ_per_mol": -8.0, "centre": "Si6", "centre's_charge": 1.91, "centre's_neighbours": [{"atoms": "Si6–O9", "group": "O(Si), which leaves", "length_ang": 1.701, "bond_order": 0.61, "charge": -1.03, "hydrogen_bonds_accepted": 0}, {"atoms": "Si6–O5", "group": "O(Si)", "length_ang": 1.638, "bond_order": 0.67, "charge": -1.02, "hydrogen_bonds_accepted": 0, "angle_from_the_leaving_atom": 97}, {"atoms": "Si6–O7", "group": "OH", "length_ang": 1.651, "bond_order": 0.75, "charge": -0.9, "hydrogen_bonds_accepted": 0, "angle_from_the_leaving_atom": 98}, {"atoms": "Si6–O8", "group": "OH", "length_ang": 1.678, "bond_order": 0.67, "charge": -0.86, "hydrogen_bonds_accepted": 1, "angle_from_the_leaving_atom": 96}, {"atoms": "Si6–O15", "group": "OH₂", "length_ang": 2.042, "bond_order": 0.31, "charge": -0.7, "hydrogen_bonds_accepted": 0, "angle_from_the_leaving_atom": 177}]}, {"point": "saddle 2", "what": "Between the two ends of its descents, Si6–O9 breaks, H28 moves from O15 to O9 and H34 moves from O17 to O14.", "unstable_mode_per_cm": "472i", "that_mode_mostly_changes": ["O17–H34", "O14–H34"], "free_energy_at_25_C_kJ_per_mol": {"ωB97M-V": 82.8, "PBE0-D3(BJ)": 80.7, "r²SCAN-D4": 75.3, "LC-ωPBE-D3(BJ)": 85.0, "ωB97M-V in C-PCM": 77.9}, "energy_without_thermal_terms_by_ωB97M-V_kJ_per_mol": 17.0, "centre": "Si6", "centre's_charge": 1.92, "centre's_neighbours": [{"atoms": "Si6–O9", "group": "OH(Si), which leaves", "length_ang": 2.118, "bond_order": 0.27, "charge": -0.87, "hydrogen_bonds_accepted": 0}, {"atoms": "Si6–O5", "group": "O(Si)", "length_ang": 1.627, "bond_order": 0.69, "charge": -1.02, "hydrogen_bonds_accepted": 0, "angle_from_the_leaving_atom": 85}, {"atoms": "Si6–O7", "group": "OH", "length_ang": 1.637, "bond_order": 0.77, "charge": -0.9, "hydrogen_bonds_accepted": 0, "angle_from_the_leaving_atom": 86}, {"atoms": "Si6–O8", "group": "OH", "length_ang": 1.648, "bond_order": 0.73, "charge": -0.89, "hydrogen_bonds_accepted": 1, "angle_from_the_leaving_atom": 82}, {"atoms": "Si6–O17", "group": "OH", "length_ang": 1.747, "bond_order": 0.54, "charge": -0.77, "hydrogen_bonds_accepted": 1, "angle_from_the_leaving_atom": 178}], "other_changing_bonds": [{"atoms": "O9–H28", "length_ang": 1.029, "bond_order": 0.64}, {"atoms": "O14–H34", "length_ang": 1.202, "bond_order": 0.42}, {"atoms": "O15–H28", "length_ang": 1.542, "bond_order": 0.18}, {"atoms": "O17–H34", "length_ang": 1.212, "bond_order": 0.41}]}, {"point": "the products' complex", "molecules": "Si₂H₆O₇ + SiH₄O₄ + H₃O⁺ + 2 H₂O", "energy_without_thermal_terms_by_ωB97M-V_kJ_per_mol": -36.5, "centre": "Si6", "centre's_charge": 1.97, "centre's_neighbours": [{"atoms": "Si6–O9", "group": "OH(Si), which leaves", "length_ang": 3.692, "bond_order": 0, "charge": -0.89, "hydrogen_bonds_accepted": 1}, {"atoms": "Si6–O5", "group": "O(Si)", "length_ang": 1.623, "bond_order": 0.71, "charge": -1.02, "hydrogen_bonds_accepted": 0}, {"atoms": "Si6–O7", "group": "OH", "length_ang": 1.646, "bond_order": 0.72, "charge": -0.88, "hydrogen_bonds_accepted": 1}, {"atoms": "Si6–O8", "group": "OH", "length_ang": 1.629, "bond_order": 0.75, "charge": -0.9, "hydrogen_bonds_accepted": 1}, {"atoms": "Si6–O15", "group": "OH", "length_ang": 1.625, "bond_order": 0.78, "charge": -0.9, "hydrogen_bonds_accepted": 0}]}], "barrier": {"range_over_the_methods_kJ_per_mol": 9.7, "that_range_as_percent_of_ωB97M-V's_barrier": 12, "by_ωB97M-V_it_runs": "from the separate reactants to saddle 2", "its_parts_by_ωB97M-V_kJ_per_mol": {"energy_in_a_vacuum": -50.3, "the_continuum": 67.4, "zero_point_energy": 4.3, "thermal_enthalpy": -5.3, "minus_T_times_entropy": 66.8}, "the_same_rise_by_the_structures'_B3LYP-D4_kJ_per_mol": 81.5}, "rates": [{"celsius": 25, "barrier_by_ωB97M-V_kJ_per_mol": 82.8, "log10_of_the_rate_per_second_with_1_mol_per_L_of_etchant": {"ωB97M-V": -1.7, "PBE0-D3(BJ)": -1.4, "r²SCAN-D4": -0.4, "LC-ωPBE-D3(BJ)": -2.1, "ωB97M-V in C-PCM": -0.9}, "log10_of_the_dilute_rate_constant_from_the_separate_reactants_by_ωB97M-V_L_per_mol_s": -1.7}, {"celsius": 80, "barrier_by_ωB97M-V_kJ_per_mol": 94.8, "log10_of_the_rate_per_second_with_1_mol_per_L_of_etchant": {"ωB97M-V": -1.2, "PBE0-D3(BJ)": -0.8, "r²SCAN-D4": 0.0, "LC-ωPBE-D3(BJ)": -1.5, "ωB97M-V in C-PCM": -0.4}}, {"celsius": 160, "barrier_by_ωB97M-V_kJ_per_mol": 112.0, "log10_of_the_rate_per_second_with_1_mol_per_L_of_etchant": {"ωB97M-V": -0.6, "PBE0-D3(BJ)": -0.3, "r²SCAN-D4": 0.3, "LC-ωPBE-D3(BJ)": -0.8, "ωB97M-V in C-PCM": 0.0}}], "net_reaction": {"about": "That bond's reaction with the neutral reagent, between separate molecules in the continuum with no explicit water, each at 1 mol/L but for water, which is pure. Against eight measured equilibria, ωB97M-V's net reactions are 28 kJ/mol (109%) too favourable for the four in which HF replaces a borate's OH, and 6 (47%) off on average for the rest.", "smiles": "O + O[Si](O)(O)O[Si](O)(O)O[Si](O)(O)O >> O[Si](O)(O)O + O[Si](O)(O)O[Si](O)(O)O", "free_energy_at_25_C_kJ_per_mol": {"ωB97M-V": 6.4, "PBE0-D3(BJ)": 9.4, "r²SCAN-D4": 8.0, "LC-ωPBE-D3(BJ)": 8.7, "CCSD(T)": 6.4, "ωB97M-V in C-PCM": 9.0}, "energy_without_thermal_terms_by_ωB97M-V_kJ_per_mol": 36.1}, "other_saddles_or_held_points": {"about": "These are the structures' own B3LYP-D4 energies, with no thermal terms, above the reactants' complex. None is on the paths above.", "list": [{"between": ["the reactants' complex", "an adduct"], "is_a_saddle": true, "energy_kJ_per_mol": 58.1, "changing_bonds_ang": ["Si–O 2.27", "O–H 1.04", "O–H 1.49"]}, {"between": ["the reactants' complex", "an adduct"], "is_a_saddle": true, "energy_kJ_per_mol": 88.0, "changing_bonds_ang": ["Si–O 1.92", "O–H 1.16", "O–H 1.27"]}, {"between": ["the products' complex", "an adduct"], "is_a_saddle": true, "energy_kJ_per_mol": 94.5, "changing_bonds_ang": ["Si–O 2.12", "O–H 1.09", "O–H 1.37"]}, {"between": ["the reactants' complex", "the products' complex"], "is_a_saddle": true, "energy_kJ_per_mol": 106.6, "changing_bonds_ang": ["Si–O 2.10", "O–H 1.04", "O–H 1.10", "O–H 1.51", "O–H 1.36"]}]}, "starts_in_the_search": 9615, "series": ["Si(OH)–OSi(OH)₃, with OH or OSi(OH)₃ on the centre, in which what changes is the number of OSi(OH)₃ groups on the centre", "Si(OSi(OH)₃)(OH)₂–OSi(OH)₃ with each etchant"], "structures_ang": {"the separate cluster": ["O 1.073 -2.016 0.467", "Si 1.214 -0.681 1.416", "O -0.103 -0.438 2.345", "O 2.513 -0.868 2.373", "O 1.410 0.538 0.356", "Si 0.749 1.548 -0.737", "O 1.774 1.749 -1.986", "O 0.421 3.015 -0.118", "O -0.682 0.932 -1.205", "Si -1.710 -0.326 -1.095", "O -0.982 -1.737 -1.448", "O -2.918 -0.219 -2.176", "O -2.220 -0.269 0.472", "H 0.995 -2.886 0.890", "H -0.952 -0.325 1.865", "H 2.686 -0.236 3.087", "H 2.214 0.976 -2.373", "H 1.152 3.593 0.148", "H -0.233 -1.998 -0.869", "H -3.505 0.552 -2.172", "H -2.897 -0.902 0.760"], "the reactants' complex": ["O 2.147 1.840 1.165", "Si 2.635 0.814 -0.035", "O 1.821 1.270 -1.370", "O 4.240 0.846 -0.282", "O 2.304 -0.719 0.365", "Si 1.219 -1.867 0.763", "O 2.092 -3.240 0.846", "O 0.516 -1.588 2.197", "O 0.081 -1.935 -0.398", "Si -0.498 -1.448 -1.838", "O -1.619 -0.273 -1.611", "O -1.123 -2.791 -2.521", "O 0.667 -0.843 -2.802", "O -0.456 2.334 1.351", "O -3.363 -0.654 0.411", "O -1.540 0.192 2.235", "O -0.698 2.234 -1.194", "H 2.595 1.806 2.026", "H 0.962 1.765 -1.315", "H 4.662 1.674 -0.556", "H 1.660 -4.058 1.132", "H -0.245 -0.955 2.244", "H -2.311 -0.419 -0.914", "H -1.613 -2.717 -3.353", "H 1.173 -0.074 -2.459", "H -0.662 2.366 0.347", "H -0.911 1.488 1.728", "H 0.536 2.186 1.399", "H -4.191 -0.148 0.364", "H -3.635 -1.581 0.518", "H -2.255 -0.119 1.620", "H -1.957 0.296 3.105", "H -1.141 1.380 -1.437", "H -1.093 2.936 -1.733"], "saddle 1": ["O 2.251 0.778 -0.760", "Si 1.549 1.088 0.709", "O 0.550 2.363 0.638", "O 2.664 1.346 1.872", "O 0.816 -0.299 1.088", "Si -0.574 -1.153 0.977", "O -0.363 -2.761 0.752", "O -1.867 -0.586 1.811", "O -1.091 -0.674 -0.573", "Si -2.288 0.311 -1.108", "O -1.746 1.824 -0.728", "O -2.524 0.132 -2.701", "O -3.728 -0.030 -0.427", "O 2.043 -0.263 4.126", "O 0.912 -0.814 -2.352", "O -0.241 0.398 -4.295", "O 0.040 -1.804 3.116", "H 2.775 1.467 -1.199", "H -0.285 2.266 0.117", "H 3.051 2.224 2.014", "H -0.654 -3.101 -0.109", "H -1.862 -0.749 2.766", "H -2.285 2.597 -0.955", "H -1.778 0.289 -3.323", "H -3.704 -0.187 0.532", "H 2.368 0.316 3.404", "H 2.819 -0.768 4.412", "H 0.121 -0.932 -1.746", "H 0.555 -0.324 -3.181", "H 1.523 -0.186 -1.842", "H -0.249 -0.066 -5.149", "H 0.069 1.299 -4.487", "H 0.336 -2.728 3.123", "H 0.799 -1.274 3.479"], "intermediate 1": ["O 1.567 -1.953 -0.120", "Si 0.737 -1.236 -1.358", "O 1.690 -0.186 -2.180", "O 0.136 -2.328 -2.394", "O -0.382 -0.349 -0.639", "Si -1.437 0.323 0.418", "O -3.005 0.534 -0.055", "O -1.052 0.191 2.045", "O -0.930 1.936 0.237", "Si 0.236 2.771 -0.490", "O 0.533 2.364 -2.045", "O -0.253 4.333 -0.479", "O 1.615 2.547 0.402", "O 1.222 -1.121 2.359", "O -2.012 -1.610 0.739", "O -2.332 -3.080 -1.498", "O 2.581 0.972 2.405", "H 2.254 -2.614 -0.300", "H 2.228 -0.476 -2.932", "H -0.741 -2.723 -2.160", "H -3.203 1.445 -0.319", "H -0.802 1.043 2.438", "H 0.982 1.506 -2.209", "H 0.278 4.992 -0.950", "H 2.437 2.930 0.056", "H 0.287 -0.746 2.326", "H 1.833 -0.257 2.417", "H 1.394 -1.522 1.451", "H -2.755 -1.725 1.353", "H -2.224 -2.146 -0.072", "H -3.053 -2.798 -2.086", "H -2.497 -4.021 -1.324", "H 2.490 1.447 3.246", "H 2.178 1.559 1.717"], "saddle 2": ["O 2.617 0.940 -0.636", "Si 1.638 1.107 0.671", "O 0.612 2.318 0.369", "O 2.503 1.393 2.038", "O 0.893 -0.291 0.977", "Si -0.407 -1.213 1.304", "O -0.418 -2.773 0.808", "O -1.827 -0.465 1.681", "O -1.013 -0.748 -0.671", "Si -2.274 0.210 -1.161", "O -1.779 1.728 -0.751", "O -2.553 0.071 -2.748", "O -3.651 -0.246 -0.429", "O 2.002 -0.435 3.954", "O 0.956 -0.749 -2.321", "O -0.422 0.546 -4.362", "O 0.136 -1.568 2.925", "H 3.434 0.424 -0.546", "H -0.263 2.141 -0.058", "H 3.081 2.167 2.128", "H -0.776 -2.943 -0.075", "H -2.007 -0.338 2.625", "H -2.318 2.495 -0.998", "H -1.830 0.291 -3.389", "H -3.535 -0.391 0.528", "H 2.282 0.283 3.322", "H 2.760 -1.038 4.044", "H -0.221 -0.802 -1.326", "H 0.612 -0.282 -3.117", "H 1.636 -0.158 -1.940", "H -0.451 0.127 -5.238", "H -0.203 1.476 -4.531", "H -0.294 -2.251 3.462", "H 1.080 -1.028 3.461"], "the products' complex": ["O 1.980 1.353 1.235", "Si 2.314 0.898 -0.294", "O 1.230 1.595 -1.311", "O 3.792 1.442 -0.695", "O 2.237 -0.719 -0.465", "Si 1.440 -2.118 -0.266", "O 1.229 -2.430 1.337", "O -0.053 -2.062 -0.914", "O -1.852 -0.634 0.507", "Si -1.644 -0.180 2.060", "O -0.828 -1.359 2.813", "O -0.809 1.257 1.994", "O -3.007 0.155 2.881", "O -0.903 2.671 -0.274", "O 2.349 -3.227 -1.031", "O -0.267 -0.008 -2.834", "O -2.398 1.050 -1.540", "H 1.062 1.273 1.566", "H 0.763 1.017 -1.981", "H 4.564 1.169 -0.177", "H 2.008 -2.470 1.915", "H -0.770 -1.616 -0.392", "H -0.079 -1.793 2.338", "H -0.780 1.809 2.794", "H -3.587 -0.564 3.174", "H -2.194 -0.013 -0.185", "H -0.922 2.262 0.642", "H -0.017 2.373 -0.675", "H -1.603 2.143 -0.815", "H 2.052 -4.149 -1.064", "H -0.107 -0.185 -3.774", "H -0.195 -0.872 -2.370", "H -1.769 0.677 -2.208", "H -3.232 1.251 -1.993"]}, "run_times": ["search by a learned potential (OrbMol-v2) plus a model of solvation (34 atoms): 1,119 s on 32 vCPUs (AMD EPYC).", "convergence of saddles, with the descents to their ends, by B3LYP-D4 in C-PCM water, in PySCF, 16 runs (34 atoms): 329 to 2,920 s each on 16 vCPUs (AMD EPYC, Intel Xeon).", "relaxation of the lowest candidates by B3LYP-D4 in C-PCM water, in PySCF, 3 runs (34 atoms): 757 to 940 s each on 16 vCPUs (AMD EPYC).", "vibrations by B3LYP-D4 in C-PCM water, in PySCF, 5 runs (34 atoms): 1,261 to 2,052 s each on 32 vCPUs (AMD EPYC, Intel Xeon).", "def2-TZVPD single points in PySCF, in four functionals in SMD water, and in ωB97M-V also in C-PCM and a vacuum, 10 runs (34 atoms): 1,261 to 1,672 s each on 8 vCPUs (AMD EPYC, Intel Xeon).", "search by a learned potential (OrbMol-v2) plus a model of solvation, 3 runs (13 to 21 atoms): 152 to 370 s each on 16 vCPUs (AMD EPYC).", "relaxation of the lowest candidates by B3LYP-D4 in C-PCM water, in PySCF, 2 runs (15 to 21 atoms): 308 to 318 s each on 8 vCPUs (Intel Xeon).", "vibrations by B3LYP-D4 in C-PCM water, in PySCF, 2 runs (15 to 21 atoms): 172 to 571 s each on 16 vCPUs (AMD EPYC).", "relaxation of the lowest candidates by B3LYP-D4 in C-PCM water, in PySCF, 3 runs (3 to 13 atoms): 17 to 107 s each on 4 vCPUs (AMD EPYC).", "vibrations by B3LYP-D4 in C-PCM water, in PySCF, 3 runs (3 to 13 atoms): 7 to 149 s each on 4 vCPUs (AMD EPYC, Intel Xeon).", "search by a learned potential (OrbMol-v2) plus a model of solvation, 2 runs (3 to 9 atoms): 10 to 208 s each on 4 vCPUs (AMD EPYC).", "def2-TZVPD single points in PySCF, in four functionals in SMD water, and in ωB97M-V also in C-PCM and a vacuum, 5 runs (3 to 21 atoms): 18 to 960 s each on 4 vCPUs (AMD EPYC, Intel Xeon)."]}